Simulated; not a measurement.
{"formula": "K2TaI2Br4", "space_group": "P-1", "property": "electric field gradients and quadrupole couplings", "method": {"name": "r²SCAN+rVV10", "program": "dft", "known_error": "In our tests on 74 crystals, none a known magnet or with a U, 83 quadrupole couplings lay typically 10% from the measured ones, but small ones can be far off, and in four salts with nearly degenerate d orbitals Fe's Mössbauer splittings were mostly 1.6 to 3 times too large."}, "notes": ["The gradients are for atoms at rest. Vzz is the tensor's principal value of largest size. A coupling is the size of eQVzz/h, for the isotope's tabulated quadrupole moment Q (Stone, IAEA, INDC(NDS)-0833, 2021). A site's number counts its element's sites in the structure's order.", "Spin–orbit coupling is left out, which can move the gradients at and beside Ta and I. In our tests it moved some heavy elements' by next to nothing, and Bi's in Bi₂Se₃ by over half.", "The gradients are those of the magnetic state, whose order, uneven filling of the orbitals or slight distortion can give a site a gradient or an asymmetry that the structure's symmetry forbids. Where it makes a site's atoms differ, the largest is given. An NQR line leaves out the hyperfine field of that order, which would split it.", "The remaining notes are on the crystal's structure and ground state.", "Without a U, the gap in r²SCAN+rVV10 of a compound with moments on an open d shell can be several times too narrow.", "The magnetic orders were compared without spin–orbit coupling, which is strong on Ta, and can change which is lowest.", "r²SCAN+rVV10 can choose the wrong magnetic order, or give one to a crystal that really has none."], "caution": "Some of these results are doubtful; see the notes after them.", "structure": {"cell": {"a": 7.394, "b": 7.4, "c": 7.544, "alpha": 117.59, "beta": 117.07, "gamma": 93.32}, "sites": [["K", "2i", 0.2538, 0.7029, 0.496], ["Ta", "1a", 0, 0, 0], ["I", "2i", 0.2349, 0.1773, 0.4929], ["Br", "2i", 0.2079, 0.7311, 0.9441], ["Br", "2i", 0.2866, 0.2719, 0.0644]], "relaxed_in": "r²SCAN+rVV10", "starting_structure": "a calculated one from the Alexandria database"}, "values": {"sites": {"K": {"Vzz_1e21_V_per_m2": -0.28, "asymmetry": 0.92, "isotope": "39K", "quadrupole_coupling_size_MHz": 0.415, "highest_NQR_line_MHz": 0.235}, "Ta": {"Vzz_1e21_V_per_m2": 19.3, "asymmetry": 0.61, "isotope": "181Ta", "quadrupole_coupling_size_MHz": 1476, "highest_NQR_line_MHz": 304}, "I": {"Vzz_1e21_V_per_m2": 27.5, "asymmetry": 0.29, "isotope": "127I", "quadrupole_coupling_size_MHz": 457, "highest_NQR_line_MHz": 135}, "Br1": {"Vzz_1e21_V_per_m2": 18.0, "asymmetry": 0.31, "Vzz_axis": "towards a neighbouring Ta", "isotope": "79Br", "quadrupole_coupling_size_MHz": 134, "highest_NQR_line_MHz": 68.1}, "Br2": {"Vzz_1e21_V_per_m2": 15.7, "asymmetry": 0.04, "Vzz_axis": "towards a neighbouring Ta", "isotope": "79Br", "quadrupole_coupling_size_MHz": 118, "highest_NQR_line_MHz": 58.8}}}, "ground_state": {"method": "r²SCAN+rVV10", "program": "dft", "energy_above_hull_meV_per_atom": 24, "magnetic_order": "antiferromagnetic", "kind_of_order_is_decided_in_this_method": false}, "notes_on_the_results": {"notes": ["By Löwdin's projections, Br1's p orbital along the axis of Vzz holds 1.70 electrons, and the two across it 1.88 each on average; Br2's p orbital along the axis of Vzz holds 1.69 electrons, and the two across it 1.86 each on average. These counts move charge from anions to cations, so they compare only between sites with like neighbours, and to about 0.03 electron. In our tests an imbalance of under 0.2 electron followed the gradient poorly.", "Where the asymmetry is near 1, Vzz's sign and axis say little.", "The remaining notes are on the crystal's structure and ground state.", "The crystal's relaxation began in space group C2/m with 9 atoms in the primitive cell, and didn't keep that symmetry."]}, "run_times": {"this_property": ["r²SCAN+rVV10 single point with electric field gradients (18 atoms, 168 k-points, spin-polarised): 2.1 min on 16 vCPUs (Intel Xeon).", "r²SCAN+rVV10 single point (18 atoms, 168 k-points, spin-polarised): 2.5 min on 16 vCPUs (Intel Xeon).", "Together these used 74 vCPU-minutes."]}}